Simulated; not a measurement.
{"formula": "Hf2Au6Ga", "space_group": "C2/m", "property": "orbital make-up of the electronic states", "method": {"name": "r²SCAN, with Löwdin's projections of the states", "program": "our DFT code", "known_error": "In our tests on 61 crystals, our DFT code and VASP agreed within 0.05 eV on a centre and 1 point on a share nine times in ten, but another choice of orbitals often changes a share by 10 to 60% of itself, and typically moves a centre by 0.1 eV, or by 0.3 for an early metal's d and 0.7 for a metal's p."}, "notes": ["Our DFT code projects the states on free atoms' orbitals, made orthogonal by Löwdin's method, and our own script averages over energy, so counts and shares are approximate.", "A shell's centre is the mean energy of the middle 80% of its filled states, over all its element's atoms, and its marks are the means around their 10% and 90% points. Its count includes its share of the bonds, so a formally empty shell has one too.", "Energies are from the Fermi level, and states are counted down to −12 eV, or −17 for Hf 5d, Ga 4s and Ga 4p. A shell may have gaps between its marks, so its centre is a mean and needn't be a level. Weight in a distant band can pull a mark far out, and the centre too.", "Densities of states are of both spins, and are converged to about 5%, except beside narrow peaks and in dips. Those at the Fermi level are averaged over about 0.1 eV, so beside a steep edge they take in its tail.", "The rest of the states lies in shells that aren't named, such as most elements' outer s, or in no orbital, as between the atoms. Most metals' empty p shells aren't projected on, so their neighbours' counts and shares take in part of that weight.", "These states are calculated without spin–orbit coupling, which would split Au 5d and Hf 5d."], "values": {"filled_shells": {"Hf 5d": {"electrons_per_atom": 3.1, "centre_eV": -3.38, "lower_mark_eV": -7.0, "upper_mark_eV": -0.6}, "Au 5d": {"electrons_per_atom": 9.6, "centre_eV": -5.35, "lower_mark_eV": -6.9, "upper_mark_eV": -3.7}, "Ga 4s": {"electrons_per_atom": 1.4, "centre_eV": -6.77, "lower_mark_eV": -9.7, "upper_mark_eV": -1.4}, "Ga 4p": {"electrons_per_atom": 2.5, "centre_eV": -4.28, "lower_mark_eV": -7.7, "upper_mark_eV": -1.0}}, "states_at_the_fermi_level_per_eV_per_atom": 0.26, "mean_states_per_eV_per_atom_in_ranges_from_the_fermi_level": {"−1.5 to 0 eV": 0.35, "−0.3 to 0 eV": 0.25, "0 to 0.3 eV": 0.28, "0 to 1.5 eV": 0.43}, "shares_at_the_fermi_level_percent": {"Hf 5d": 43, "Au 5d": 14, "Ga 4p": 6, "Ga 4s": 4, "the rest": 33}, "states_at_the_fermi_level_per_eV_per_atom_of_its_element": {"Hf 5d": 0.51, "Au 5d": 0.053, "Ga 4s": 0.1, "Ga 4p": 0.15}}, "structure": {"cell": {"a": 4.983, "b": 15.109, "c": 4.958, "beta": 119.64}, "sites": [["Hf", "4g", 0, 0.1634, 0], ["Au", "4i", 0.329, 0, 0.1701], ["Au", "8j", 0.1668, 0.3346, 0.332], ["Ga", "2c", 0, 0, 0.5]], "relaxed_in": "r²SCAN", "starting_structure": "a calculated one from the Alexandria database"}, "ground_state": {"method": "r²SCAN", "program": "our DFT code", "energy_above_hull_meV_per_atom": 46, "magnetic_order": "none"}, "notes_on_the_results": {"notes": ["Within 1.5 eV of the Fermi level the density of states, per eV and atom and averaged over about 0.1 eV, is highest (0.78) at the upper end of that range. Within 1.5 eV of the Fermi level it is lowest (0.24) at −0.20 eV."]}, "run_times": {"this_property": ["Our DFT code, r²SCAN single point with density of states (9 atoms, 648 k-points, 3,840-point k-mesh for the density of states): 2.4 min on 16 vCPUs (Intel Xeon)."]}}